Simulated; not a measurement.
{"formula": "CsYTe3O8", "space_group": "R-3", "property": "relaxed structure and ground state", "method": {"name": "LDA", "program": "dft", "in_general": "The crystal is relaxed with density functional theory in a plane-wave PAW code, using LDA, the local density approximation, with spin. DFT starts from a learned potential's guess (PET-MAD or PET-OMat) where that lies near the starting structure, and from the starting structure too where the guess goes far. A few collinear magnetic orders are tried wherever a moment survives, and the relaxation keeps the starting symmetry unless such an order lowers it. All this is at 0 K, for perfectly ordered crystals, without zero-point energy, spin–orbit coupling, a Hubbard U or long-range dispersion forces.", "caveats": ["Its PAW files were made for PBE, and in tests two programs' LDA formation energies typically differed by 0.01 eV per atom, and by 0.02 in oxides."]}, "structure": {"cell": {"a": 7.19, "c": 28.416}, "sites": [["Cs", "6c", 0, 0, 0.1427], ["Y", "3a", 0, 0, 0], ["Y", "3b", 0, 0, 0.5], ["Te", "18f", 0.0025, 0.5108, 0.9419], ["O", "6c", 0, 0, 0.2604], ["O", "6c", 0, 0, 0.3798], ["O", "18f", 0.007, 0.2523, 0.9509], ["O", "18f", 0.0421, 0.4966, 0.1223]], "relaxed_in": "LDA", "starting_structure": "a measured one from the Crystallography Open Database", "before_relaxation": {"space_group": "R-3", "cell": {"a": 7.377, "c": 28.933}, "sites": [["Cs", "6c", 0, 0, 0.1426], ["Y", "3a", 0, 0, 0], ["Y", "3b", 0, 0, 0.5], ["Te", "18f", 0.0017, 0.4951, 0.94], ["O", "6c", 0, 0, 0.2593], ["O", "6c", 0, 0, 0.3819], ["O", "18f", 0.0063, 0.2477, 0.9513], ["O", "18f", 0.0424, 0.5274, 0.1228]]}}, "values": {"volume_Å3_per_atom": 16.31, "density_g_per_cm3": 5.74, "formation_energy_eV_per_atom": -1.967, "band_gap_eV": 3.32, "least_direct_gap_eV": 3.36, "magnetic_order": "none"}, "measured": ["Measured at 298 K: a = 7.377 Å and c = 28.933 Å (Kim et al., Inorganic Chemistry, 2014; COD 4341956). The relaxed volume is 6.7% smaller. In the measured cell, the relaxed fractional coordinates put every atom within 0.23 Å of its measured place."], "notes_on_the_results": {"notes": ["Relaxed CsYTe₃O₈: space group R-3, 26 atoms in the primitive cell, 16.31 Å³ per atom, 5.74 g/cm³", "Neighbours: Cs has 10 O at 3.04 to 3.48 Å [3 more O at 3.82 Å]. Y1 has 6 O at 2.27 Å [YO₆ octahedron, angles 86 to 94°]. Y2 has 6 O at 2.21 Å [YO₆ octahedron]. Te has 4 O at 1.85 to 2.12 Å. O1 has 3 Te at 2.10 Å and 1 Cs at 3.35 Å. O2 has 3 Te at 2.12 Å. O3 has 1 Te at 1.89 Å, 1 Y at 2.27 Å and 1 Cs at 3.20 Å. O4 has 1 Te at 1.85 Å, 1 Y at 2.21 Å and 2 Cs at 3.04 and 3.48 Å.", "Formation energy: −1.967 eV per atom, from bcc Cs (space group Im-3m), hcp Y (space group P6_3/mmc), trigonal Te (space group P3_121) and O₂ molecules.", "Magnetism: no moments survive from a start with parallel spins.", "Band gap (LDA): 3.32 eV, indirect, from the zone-boundary point k = (0, 0.5, 1) to a point near k = (0.35, 0.28, 0.52). The least direct gap is 3.36 eV, at a point near k = (0.5, −0.18, 0.22). Here k is in the reciprocal axes of the conventional cell."]}, "run_times": {"this_calculation": ["LDA single point, 2 runs (26 atoms): 9 s (25 k-points, spin-polarised) and 11 s (108 k-points) on 4 vCPUs (AMD EPYC).", "LDA relaxation (26 atoms, 25 k-points, 8 steps): 10 s on 16 vCPUs (Intel Xeon).", "LDA single point with band energies, 3 runs (26 atoms, 25 k-points): from 5 s (bands at 30 k-points) to 11 s (bands at 51 k-points) on 16 vCPUs (AMD EPYC), summing to 22 s.", "Together these used 9.9 vCPU-minutes."]}}